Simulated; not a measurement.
{"formula": "Ba3MgAg2", "space_group": "P4/mmm", "property": "Bader charges", "method": {"name": "r²SCAN, with Bader's analysis of the density", "program": "our DFT code", "known_error": "In our tests on over 100 crystals, our DFT code's and VASP's mean charges of an element differed by 0.01 e in the median, and by about 0.3 e at most, in perchlorates, where our DFT code's match a calculation with all the electrons."}, "notes": ["Sites are numbered by element in the order of the structure's list, and are given only where an element's atoms differ by 0.05 e or more.", "A Bader charge is not an oxidation state: in a salt it's usually smaller, and in an alloy it also counts how the atoms share the space.", "Our own script averages the atoms' charges, and gives any maximum of the density on a bond between two like atoms of a non-metal or metalloid to those atoms.", "Electrons between the atoms, as in an electride, count as an atom's unless the density has a maximum there."], "values": {"mean_charges_e": {"Ba": 1.05, "Mg": -0.8, "Ag": -1.18}, "charges_of_unlike_sites_e": {"Ba1": 1.14, "Ba2": 1.01}, "mean_basin_volumes_Å3": {"Ba": 32.2, "Mg": 44.8, "Ag": 38.8}}, "structure": {"cell": {"a": 4.113, "c": 12.94}, "sites": [["Ba", "1a", 0, 0, 0], ["Ba", "2g", 0, 0, 0.3116], ["Mg", "1d", 0.5, 0.5, 0.5], ["Ag", "2h", 0.5, 0.5, 0.1591]], "relaxed_in": "r²SCAN", "starting_structure": "a calculated one from the Alexandria database"}, "ground_state": {"method": "r²SCAN", "program": "our DFT code", "energy_above_hull_meV_per_atom": 42, "magnetic_order": "none"}, "run_times": {"this_property": ["Our DFT code, r²SCAN single point with Bader charges (6 atoms, 392 k-points): 16 s on 4 vCPUs (AMD EPYC)."]}}